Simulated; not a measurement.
{"formula": "Nb2SnC", "space_group": "P6_3/mmc", "property": "the elastic constants, and the bulk, shear and Young's moduli", "method": {"name": "small strains, starting from the crystal as relaxed in MS2", "program": "VASP 6.6.1", "run_in": "MS2", "as_run": ["VASP strained the relaxed crystal, in MS2."], "in_general": "The cell is strained slightly along each independent direction, its atoms are relaxed, and the elastic constants are read from the stresses, in the ground state's own method and magnetic order. The moduli are Hill's means for a dense polycrystal at 0 K. They say how a perfect crystal gives at first, and nothing of when it yields or breaks. Our DFT code, VASP or ABINIT gives the forces and stresses, and our own scripts fit the constants to them. Outside our DFT code they also relax the atoms, and they correct VASP's stress for its cutoff."}, "notes": ["VASP strained the relaxed crystal, in MS2."], "caution": "Some of these results are doubtful; see the notes after them.", "values": {"bulk_modulus_in_GPa": null, "shear_modulus_in_GPa": null, "Young's_modulus_in_GPa": null}, "structure": {"cell": {"a": 3.247, "c": 13.851}, "sites": [["Nb", "4f", "1/3", "2/3", 0.5822], ["Sn", "2c", "1/3", "2/3", 0.25], ["C", "2a", 0, 0, 0]], "relaxed_in": "MS2", "starting_structure": "a calculated one from the Materials Project"}, "notes_on_the_results": {"notes": ["Stiffness: no reliable result. The energy jumps in a strained cell, as it does where the electrons end in another state, so the stresses give no reliable elastic constants.", "A linear fit to the stresses all the same gives, in GPa, C₁₁ = 246, C₁₂ = 76.9, C₁₃ = 102, C₃₃ = 229, C₄₄ = 105 (atoms relaxed under strains of about 2%, x along a and y in the plane of a and b). Hill's mean of those gives a bulk modulus of 142 GPa and a shear modulus of 86.6 GPa. These numbers may be far off, and don't count as results."]}, "run_times": {"this_calculation": ["The learned potential PET-OMat, finite-difference Hessian to precondition DFT's relaxation, 4 runs (8 atoms): 12 to 14 s each on 4 vCPUs (AMD EPYC), summing to 53 s.", "VASP, MS2 relaxation in a fixed cell for the elastic constants, 2 runs (8 atoms, 2,205 k-points, 3 steps): 18 to 19 min each on 16 vCPUs (AMD EPYC).", "VASP, MS2 relaxation in a fixed cell for the elastic constants, 2 runs (8 atoms, 2,205 k-points, 3 steps): 38 to 46 min each on 32 vCPUs (AMD EPYC).", "Together these used 54 vCPU-hours."]}}